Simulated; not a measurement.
{"formula": "HfFe2P2", "space_group": "P-3m1", "property": "Bader charges", "method": {"name": "r²SCAN, with Bader's analysis of the density", "program": "our DFT code", "known_error": "In our tests on over 100 crystals, our DFT code's and VASP's mean charges of an element differed by 0.01 e in the median, and by about 0.3 e at most, in perchlorates, where our DFT code's match a calculation with all the electrons."}, "notes": ["A Bader charge is not an oxidation state: in a salt it's usually smaller, and in an alloy it also counts how the atoms share the space.", "Our own script averages the atoms' charges, and gives any maximum of the density on a bond between two like atoms of a non-metal or metalloid to those atoms.", "Electrons between the atoms, as in an electride, count as an atom's unless the density has a maximum there.", "The values leave out spin–orbit coupling.", "The remaining notes are on the crystal's structure and ground state.", "r²SCAN puts the magnetic metals Cr, Fe and Co too low in energy beside many of their compounds, so one that has been made can seem unstable, most of all where that element is among its competing phases.", "r²SCAN can give a metal moments that are too large, or that the real one lacks, and can choose the wrong order."], "caution": "The crystal's structure or ground state is in some doubt; see the notes after the results.", "values": {"mean_charges_e": {"Hf": 1.81, "Fe": 0.36, "P": -1.26}, "mean_basin_volumes_Å3": {"Hf": 12.9, "Fe": 11.5, "P": 18.1}}, "structure": {"cell": {"a": 3.748, "c": 5.943}, "sites": [["Hf", "1a", 0, 0, 0], ["Fe", "2d", "1/3", "2/3", 0.3519], ["P", "2d", "1/3", "2/3", 0.7348]], "relaxed_in": "r²SCAN", "starting_structure": "a calculated one from the Alexandria database"}, "ground_state": {"method": "r²SCAN", "program": "our DFT code", "energy_above_hull_meV_per_atom": 58, "magnetic_order": "antiferromagnetic"}, "notes_on_the_results": {"notes": ["The remaining notes are on the crystal's structure and ground state.", "In its magnetic order, a distortion strains the crystal by up to 0.5%, which is averaged out in the structure that is given."]}, "run_times": {"this_property": ["Our DFT code, r²SCAN single point with Bader charges (10 atoms, 1,152 k-points, spin-polarised): 67 s on 16 vCPUs (AMD EPYC)."]}}